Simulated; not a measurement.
{"material": "amorphous SiO₂/largely crystalline HfO₂ with an oxide layer of 75% Mg and 25% Ga", "family": "dipole layers between amorphous silica and largely crystalline hafnia", "design": {"dopant": "Ga", "codopant": "Mg", "share": 75}, "added_cations_1e14_per_cm2": {"Ga": 1.81, "Mg": 5.44}, "method": "Learned potentials made this structure. NEP89 quenched the two films, and PET-MAD relaxed them, and then, with every mass set to 25 u, melted the middle of the stack at 5000 K, held it at 3200 K for 4.5 ps, cooled it to 1400 K in 9 ps and then to 100 K, and relaxed it. r²SCAN at 500 eV (PAW, Γ point, dipole correction) then relaxed it for up to 12 steps, towards 0.12 eV/Å. Atoms tagged 0 stayed where the potentials put them, and those tagged 2 moved as one body. The undoped stacks' and crystalline oxides' values were calculated beforehand in the DFT code, with the same PAW files. A threshold shift is the vacuum step of a blank, which is the same stack with a layer of HfO₂, less this stack's.", "check_against_measurements": "This method missed its check: for six elements, differences between mean shifts were 0.32 V off, where 0.25 was allowed and predicting no change gives 0.44. That supports a large change's direction, and not its size. The other quantities are unchecked. No measured shift was compared for Ga.", "limits": "There is no silicon channel, gate metal or fixed charge, and the layer was put at the interface by hand. The potentials have no explicit long-range electrostatics. PET-MAD's energies favour large dipoles more than r²SCAN's do, so it probably exaggerates differences between layers. The slab's free faces can set its gap. The melt's height is fixed by an assumed volume for each oxide, which the added thickness mostly repeats.", "note": "This is one small glass. Its step scatters from glass to glass by 0.6 to 1.2 V, depending on the layer, so only the mean of many is a prediction. A state's shares are as the DFT code divides it among the atoms, and another division would give other shares.", "zero_of_the_shifts": "The blank only adds HfO₂ to HfO₂, which should shift nothing, yet its vacuum step lies 0.26 ± 0.05 V from that of the stack with no layer, for an unknown cause. So the zero of these shifts is unsure by about that much, and those from the blank were mostly more negative than the measured ones. This layer's mean shift is negative from the blank and positive from the stack with no layer, so the calculation doesn't show which way it moves a threshold.", "threshold_shift_of_all_cells_V": {"mean": -0.257, "standard_error": 0.077, "cells": 128, "mean_from_the_stack_with_no_layer": 0.007}, "r2SCAN": {"vacuum_step_hafnia_less_silica_eV": -1.135, "slab_gap_eV": 4.091, "highest_filled_state_shares": {"O": 0.94, "Si": 0.04, "Hf": 0.0, "Mg": 0.01, "Ga": 0.0}, "lowest_empty_state_shares": {"O": 0.41, "Si": 0.0, "Hf": 0.58, "Mg": 0.0, "Ga": 0.0}, "threshold_shift_V": 0.169, "largest_force_left_eV_per_angstrom": 0.048, "dopants": {"Ga": {"effective_coordination_number": 3.95, "oxygen_bond_angstrom": 1.829, "share_of_its_oxygens_on_Si": 0.5, "share_of_its_oxygens_on_Hf": 0.5}, "Mg": {"effective_coordination_number": 4.18, "oxygen_bond_angstrom": 2.008, "share_of_its_oxygens_on_Si": 0.7, "share_of_its_oxygens_on_Hf": 0.52}}, "Si_O_Si_bridges": 38, "oxygens_on_one_Si": 20, "O_O_bonds": 0}, "HSE06_on_that_structure": {"vacuum_step_hafnia_less_silica_eV": -1.234, "slab_gap_eV": 5.205}, "structure_from_the_learned_potentials": {"cell_angstrom": [10.5, 10.5, 28.0], "elements": "O Si Si Si O O O Si O O O O O O O Si O O Si Si O O Si O O Si O O Si O Si O Si O Si O O O Si O O O O O Si Si O O O Si O O O O Si O O Si O O O O O Si O Si O Si Si Si O O O O Hf O O O Hf Hf O Hf O Hf Hf O O Hf O O O O Hf O O O O Hf Hf O O O Hf O O Hf O O O O Hf O Hf Hf O O Hf Hf Hf O O O O O O O O O Hf O O Hf Hf Hf Hf O O O O Hf O O O O O Mg Mg O Ga O O Mg Mg O Mg O O Mg O Ga O", "tags": "00010101100101010011101101110001011110000001000010010101011110101100010112121211111222221212111212222222112122211212121121221211112122121122211111111111111111111", "positions_angstrom": [[7.743, 0.365, 5.466], [9.655, 6.299, 8.085], [7.18, 1.645, 6.341], [8.468, 6.858, 11.042], [1.966, 5.513, 5.668], [2.805, 3.823, 9.659], [10.245, 7.582, 7.3], [1.964, 9.192, 10.221], [0.646, 10.145, 10.509], [6.762, 8.245, 5.271], [7.498, 1.3, 7.919], [8.201, 8.436, 11.448], [8.402, 5.485, 7.434], [3.599, 3.858, 15.82], [0.429, 5.288, 8.006], [8.377, 0.424, 14.158], [3.124, 0.401, 6.692], [3.268, 7.054, 7.43], [0.297, 2.39, 15.003], [2.104, 3.409, 11.078], [6.98, 6.228, 11.045], [9.973, 4.476, 5.714], [5.773, 5.242, 10.592], [3.761, 7.905, 12.783], [5.882, 6.712, 7.259], [3.53, 6.957, 14.121], [5.735, 9.433, 12.015], [7.168, 10.386, 10.051], [1.796, 0.036, 7.562], [5.55, 1.588, 6.142], [4.544, 6.226, 8.017], [1.87, 7.673, 10.624], [3.195, 3.532, 8.109], [9.156, 6.745, 9.553], [5.004, 3.08, 15.638], [1.665, 1.575, 14.662], [7.203, 0.576, 15.25], [1.057, 1.199, 8.457], [6.973, 10.341, 8.468], [4.412, 6.795, 5.132], [4.245, 4.676, 7.634], [9.366, 8.758, 5.28], [4.045, 2.17, 8.217], [3.076, 2.921, 12.319], [7.913, 9.271, 5.86], [8.308, 4.665, 6.037], [7.144, 5.593, 5.233], [2.264, 9.379, 8.608], [1.111, 2.182, 10.912], [2.872, 6.86, 5.852], [5.365, 10.351, 8.11], [4.782, 6.27, 9.608], [7.734, 9.245, 7.509], [3.242, 9.885, 11.089], [6.051, 6.814, 5.647], [9.321, 1.652, 9.904], [7.751, 3.126, 6.011], [7.272, 9.746, 11.58], [3.099, 7.884, 15.376], [3.825, 10.358, 13.674], [2.51, 5.826, 13.56], [1.903, 3.441, 7.097], [9.388, 6.096, 12.114], [0.908, 4.65, 6.574], [1.467, 4.83, 11.51], [4.148, 9.424, 12.341], [0.64, 10.018, 6.591], [0.274, 8.526, 6.1], [4.538, 0.976, 7.26], [0.314, 1.156, 9.932], [1.712, 7.989, 5.462], [7.829, 0.399, 12.586], [0.33, 2.642, 16.681], [2.193, 5.788, 21.047], [9.818, 2.31, 18.511], [10.166, 2.293, 20.84], [5.561, 9.523, 16.973], [2.194, 9.289, 21.05], [4.469, 2.267, 18.865], [4.636, 5.965, 18.751], [3.57, 4.139, 18.922], [10.135, 5.823, 18.773], [0.327, 8.732, 16.948], [3.659, 9.287, 22.447], [6.324, 0.544, 21.345], [7.439, 2.296, 21.048], [4.911, 5.794, 20.863], [6.324, 7.542, 21.346], [8.291, 9.213, 17.16], [4.954, 0.541, 22.82], [0.798, 5.822, 17.149], [7.77, 4.044, 22.864], [9.771, 9.188, 18.671], [6.058, 3.839, 19.203], [0.814, 3.945, 19.101], [7.436, 9.294, 21.05], [3.259, 5.916, 17.245], [3.659, 2.287, 22.447], [8.916, 2.293, 22.428], [10.208, 7.543, 22.795], [7.768, 0.545, 22.863], [10.165, 5.792, 20.84], [3.658, 5.788, 22.445], [4.911, 9.293, 20.864], [0.879, 7.586, 19.18], [2.2, 4.148, 17.366], [2.511, 7.537, 22.863], [0.678, 0.546, 19.02], [2.511, 4.038, 22.863], [4.955, 7.539, 22.82], [1.079, 0.538, 21.328], [8.814, 4.306, 18.476], [2.086, 7.581, 17.342], [1.079, 4.037, 21.325], [8.164, 2.257, 17.255], [2.511, 0.537, 22.868], [7.083, 3.924, 17.527], [8.916, 5.792, 22.428], [0.445, 5.499, 13.217], [4.862, 6.103, 14.345], [10.21, 4.039, 22.796], [0.213, 6.976, 14.478], [10.207, 0.542, 22.796], [4.955, 4.041, 22.821], [5.987, 7.681, 19.214], [4.912, 2.294, 20.864], [3.534, 0.498, 19.362], [2.803, 2.163, 17.596], [4.649, 9.36, 18.781], [3.488, 7.687, 18.871], [2.194, 2.286, 21.049], [9.493, 8.068, 15.506], [1.079, 7.539, 21.325], [8.915, 9.292, 22.428], [7.203, 0.404, 17.286], [7.438, 5.793, 21.048], [5.478, 2.263, 17.023], [8.838, 7.337, 18.768], [7.769, 7.542, 22.862], [6.324, 4.043, 21.346], [10.164, 9.292, 20.84], [4.632, 5.1, 11.718], [2.918, 9.602, 17.237], [8.784, 0.509, 18.79], [6.371, 3.993, 15.539], [7.23, 7.54, 17.637], [4.079, 9.591, 15.603], [6.136, 5.82, 17.395], [2.186, 0.541, 18.06], [7.966, 6.88, 15.841], [0.263, 3.856, 14.293], [7.692, 2.524, 9.728], [4.054, 4.389, 13.4], [9.499, 1.572, 14.472], [6.394, 5.935, 15.357], [6.413, 3.91, 9.974], [4.764, 2.39, 14.207], [3.023, 6.257, 11.175], [9.092, 9.484, 14.283], [3.144, 1.614, 13.625], [6.044, 0.593, 19.098]]}, "structure_after_r2SCAN": {"cell_angstrom": [10.5, 10.5, 28.0], "elements": "O Si Si Si O O O Si O O O O O O O Si O O Si Si O O Si O O Si O O Si O Si O Si O Si O O O Si O O O O O Si Si O O O Si O O O O Si O O Si O O O O O Si O Si O Si Si Si O O O O Hf O O O Hf Hf O Hf O Hf Hf O O Hf O O O O Hf O O O O Hf Hf O O O Hf O O Hf O O O O Hf O Hf Hf O O Hf Hf Hf O O O O O O O O O Hf O O Hf Hf Hf Hf O O O O Hf O O O O O Mg Mg O Ga O O Mg Mg O Mg O O Mg O Ga O", "tags": "00010101100101010011101101110001011110000001000010010101011110101100010112121211111222221212111212222222112122211212121121221211112122121122211111111111111111111", "positions_angstrom": [[7.743, 0.365, 5.466], [9.655, 6.299, 8.085], [7.18, 1.645, 6.341], [8.518, 6.87, 11.047], [1.966, 5.513, 5.668], [2.827, 3.837, 9.643], [10.245, 7.582, 7.3], [1.988, 9.198, 10.218], [0.692, 10.166, 10.532], [6.762, 8.245, 5.271], [7.498, 1.3, 7.919], [8.284, 8.449, 11.45], [8.402, 5.485, 7.434], [3.887, 3.849, 15.5], [0.429, 5.288, 8.006], [8.585, 0.538, 13.979], [3.124, 0.401, 6.692], [3.268, 7.054, 7.43], [0.468, 2.455, 14.835], [2.152, 3.423, 11.065], [7.021, 6.26, 11.041], [9.973, 4.476, 5.714], [5.837, 5.26, 10.554], [3.904, 7.872, 12.591], [5.882, 6.712, 7.259], [3.736, 6.968, 13.963], [5.835, 9.463, 11.97], [7.222, 10.372, 10.022], [1.796, 0.036, 7.562], [5.55, 1.588, 6.142], [4.544, 6.226, 8.017], [1.896, 7.684, 10.644], [3.195, 3.532, 8.109], [9.191, 6.743, 9.559], [5.287, 3.021, 15.374], [1.79, 1.588, 14.49], [7.421, 0.607, 15.083], [1.057, 1.199, 8.457], [6.973, 10.341, 8.468], [4.412, 6.795, 5.132], [4.245, 4.676, 7.634], [9.366, 8.758, 5.28], [4.045, 2.17, 8.217], [3.162, 2.94, 12.269], [7.913, 9.271, 5.86], [8.308, 4.665, 6.037], [7.144, 5.593, 5.233], [2.264, 9.379, 8.608], [1.148, 2.205, 10.913], [2.872, 6.86, 5.852], [5.365, 10.351, 8.11], [4.81, 6.299, 9.601], [7.734, 9.245, 7.509], [3.322, 9.895, 10.988], [6.051, 6.814, 5.647], [9.355, 1.659, 9.905], [7.751, 3.126, 6.011], [7.367, 9.767, 11.539], [3.334, 7.922, 15.196], [3.893, 10.311, 13.554], [2.675, 5.846, 13.481], [1.903, 3.441, 7.097], [9.428, 6.111, 12.131], [0.908, 4.65, 6.574], [1.543, 4.864, 11.466], [4.24, 9.416, 12.216], [0.64, 10.018, 6.591], [0.274, 8.526, 6.1], [4.538, 0.976, 7.26], [0.35, 1.167, 9.946], [1.712, 7.989, 5.462], [7.945, 0.467, 12.459], [0.53, 2.635, 16.505], [2.434, 5.8, 20.787], [10.045, 2.316, 18.311], [10.407, 2.305, 20.58], [5.82, 9.503, 16.755], [2.434, 9.301, 20.79], [4.701, 2.275, 18.618], [4.905, 5.963, 18.471], [3.811, 4.146, 18.652], [10.38, 5.825, 18.515], [0.59, 8.77, 16.73], [3.9, 9.299, 22.187], [6.564, 0.556, 21.085], [7.68, 2.308, 20.788], [5.152, 5.806, 20.603], [6.564, 7.554, 21.086], [8.555, 9.235, 16.92], [5.195, 0.553, 22.56], [1.056, 5.82, 16.901], [8.01, 4.056, 22.604], [10.023, 9.187, 18.436], [6.293, 3.868, 18.944], [1.067, 3.967, 18.855], [7.677, 9.306, 20.79], [3.526, 5.908, 16.968], [3.9, 2.299, 22.187], [9.157, 2.305, 22.168], [10.449, 7.555, 22.535], [8.009, 0.557, 22.603], [10.405, 5.804, 20.58], [3.899, 5.8, 22.185], [5.152, 9.305, 20.604], [1.119, 7.586, 18.935], [2.457, 4.16, 17.104], [2.752, 7.549, 22.604], [0.925, 0.564, 18.782], [2.752, 4.05, 22.603], [5.195, 7.551, 22.56], [1.32, 0.55, 21.068], [9.047, 4.325, 18.231], [2.33, 7.578, 17.09], [1.32, 4.05, 21.065], [8.401, 2.253, 17.063], [2.752, 0.549, 22.608], [7.328, 3.929, 17.274], [9.157, 5.804, 22.168], [0.588, 5.59, 13.138], [5.08, 6.15, 14.184], [10.45, 4.051, 22.536], [0.51, 7.136, 14.316], [10.448, 0.554, 22.536], [5.195, 4.053, 22.561], [6.231, 7.682, 18.951], [5.153, 2.306, 20.604], [3.757, 0.522, 19.124], [3.062, 2.174, 17.308], [4.862, 9.362, 18.542], [3.732, 7.669, 18.612], [2.435, 2.298, 20.789], [9.723, 8.202, 15.276], [1.319, 7.551, 21.065], [9.156, 9.304, 22.168], [7.451, 0.41, 17.102], [7.679, 5.805, 20.788], [5.733, 2.275, 16.798], [9.08, 7.334, 18.479], [8.01, 7.554, 22.602], [6.564, 4.055, 21.086], [10.405, 9.304, 20.58], [4.709, 5.06, 11.667], [3.169, 9.616, 17.037], [9.019, 0.501, 18.594], [6.64, 3.951, 15.25], [7.463, 7.562, 17.345], [4.33, 9.611, 15.415], [6.41, 5.817, 17.105], [2.418, 0.57, 17.802], [8.206, 6.966, 15.511], [0.49, 3.968, 14.245], [7.75, 2.561, 9.671], [4.126, 4.395, 13.368], [9.623, 1.769, 14.241], [6.696, 5.911, 15.043], [6.492, 3.967, 9.879], [4.999, 2.203, 14.028], [3.125, 6.288, 11.117], [9.427, 9.671, 14.082], [3.299, 1.589, 13.505], [6.269, 0.603, 18.865]]}, "run_times": ["melt and quench of 2 cells with the learned potential PET-MAD, 64 runs (161 atoms): 2,047 to 5,762 s each on 4 vCPUs (AMD EPYC, Intel Xeon).", "r²SCAN relaxation, 128 runs (161 atoms): 95 to 1,109 s each on 16 vCPUs (AMD EPYC, Intel Xeon).", "HSE06 single point, 4 runs (161 atoms): 437 to 727 s each on 16 vCPUs (AMD EPYC, Intel Xeon)."]}